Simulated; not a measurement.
{"formula": "GaAlP2", "space_group": "R3m", "property": "vacancy", "of": {"defect": "Al vacancy", "charge": 0}, "method": {"name": "r²SCAN supercell, relaxed in a fixed cell", "program": "dft", "known_error": "In 25 pure metals the vacancy's energy was 0.3 eV from the measured one on average and up to 1.1 eV off, and five vacancies other than O's in compounds with a gap were 0.2 to 1.1 eV too low; no alloy or metallic compound was checked, and of magnetic compounds only two oxides, whose O vacancies were 0.3 and 0.9 eV too high."}, "notes": ["It is in a supercell of 64 atoms that repeats every 10.9 Å.", "In the compound the chemical potential of Al is at most its element's, and wherever it is lower, the vacancy costs less by as much.", "Only the neutral defect was calculated, though in a crystal with a gap a charged one may cost less.", "The remaining notes are on the crystal's structure and ground state.", "The gap in r²SCAN is typically 20 to 30% too narrow, by our tests."], "structure": {"cell": {"a": 3.866, "c": 18.936}, "sites": [["Ga", "3a", 0, 0, 0], ["Al", "3a", 0, 0, 0.4997], ["P", "3a", 0, 0, 0.125], ["P", "3a", 0, 0, 0.6249]], "relaxed_in": "r²SCAN", "starting_structure": "a guess, made by putting other elements into another crystal's structure, and relaxing or resizing it with learned potentials"}, "values": {"formation_energy_with_its_atom_put_in_its_element_eV": 5.44, "the_same_with_no_atom_moved_eV": 5.45, "element_as": "fcc Al (space group Fm-3m)", "change_of_net_moment_muB": 3.0}, "ground_state": {"method": "r²SCAN", "program": "dft", "energy_above_hull_meV_per_atom": 3, "magnetic_order": "none"}, "notes_on_the_results": {"notes": ["Relaxing moves the nearest atoms: 4 P by 0.09 Å inwards.", "The crystal's gap in r²SCAN is 1.88 eV, and the vacancy leaves 3.0 empty states in it, about 0.4 eV above the valence band (from 0.1 to 0.6 eV in this cell).", "A learned potential (PET-OMat) gave DFT its first guess, and found no other low minimum by pushing the atoms around this vacancy. Two further starting structures for DFT had a new bond between two of the vacancy's anions. Those gave no clearly lower form."]}, "run_times": {"this_property": ["The learned potential PET-OMat, relaxations of a supercell with a vacancy (63 atoms, 1 defect position): 30 s on 16 vCPUs (AMD EPYC).", "r²SCAN relaxation in a fixed cell, 7 runs (4 k-points): from 15 s (63 atoms, 5 steps) to 37 s (63 atoms, spin-polarised, 4 steps) on 16 vCPUs (AMD EPYC), summing to 3.2 min.", "r²SCAN single point, 14 runs (63 atoms, spin-polarised): from 15 s (4 k-points) to 60 s (3×3×3 k-mesh) on 16 vCPUs (AMD EPYC), summing to 6.5 min.", "r²SCAN single point, 2 runs (4 atoms): 5 s (64 k-points) and 6 s (432 k-points) on 4 vCPUs (AMD EPYC).", "Together these used 2.7 vCPU-hours.", "Its runs, timed or not, include those on the perfect crystal, but not any shared ones behind its element's energy."]}}